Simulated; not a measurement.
{"series": "Films of Y2Rh3Ge (space group R-3m) with diffuse faces", "what_changes": "the face and the current's direction", "about": "These values are gathered from the members' own records, and the series may have further members that aren't given here. A pair of members is compared in the methods that have both. The methods disagree on it if two put it in opposite orders, each by more than any stated margin, and it's otherwise too close to tell if one is within that margin. Signs are counted likewise. A percentage is null where the mean size is within the margin. Agreement between methods doesn't show that they're right.", "quantities": [{"quantity": "the resistivity at 10 nm and 295 K, in µΩ cm", "methods_and_checks": ["Plane-wave PAW DFT, on perfect crystals, each at its functional's own 0 K lattice. Each film or square line is a flawless single crystal at 295 K, with the bulk's bands, and with walls that are assumed to scatter every electron diffusely. Grain boundaries, liners, surface states and confinement are left out, so the narrowest widths only show that model's limit. It's solved in the relaxation-time approximation, in which each state takes the transport time of the nearest patch of the Fermi surface in the bulk's full Boltzmann solution for scattering by phonons. A mean is over 192 evenly spread orientations, as for long grains in series. This model passed its lab check on elemental metals' films. With diffuse faces the main method differed from 16 measured rises in resistivity of thin single-crystal films, of 6 elemental metals and nearly all from one laboratory, by 39% on average (12 too low), where our limit for passing is 50%, and gave about half of the one magnet's. It differed from 12 less certain values by a factor of 1.5 on average. An earlier study of this model missed a stricter limit on more films. Lines are unchecked. No compound has a firm check. The indices count a conventional cell whose a, b and c are 5.57, 5.57 and 11.83 Å."], "members": [{"member": "(0001), with the current along [11-20]", "r²SCAN": 51.7, "PBEsol": 50.8, "RPBE": 56.4, "r²SCAN with spin–orbit coupling": 52.8}, {"member": "(0001), with the current at right angles to [11-20]", "r²SCAN": 51.7, "PBEsol": 50.8, "RPBE": 56.4, "r²SCAN with spin–orbit coupling": 52.8}, {"member": "(10-10), with the current along [-12-10]", "r²SCAN": 50.0, "PBEsol": 49.3, "RPBE": 54.8, "r²SCAN with spin–orbit coupling": 51.2}, {"member": "(10-10), with the current at right angles to [-12-10]", "r²SCAN": 19.2, "PBEsol": 18.1, "RPBE": 20.8, "r²SCAN with spin–orbit coupling": 19.6}, {"member": "(11-20), with the current along [1-10-1]", "r²SCAN": 30.9, "PBEsol": 29.9, "RPBE": 33.7, "r²SCAN with spin–orbit coupling": 31.7}, {"member": "(11-20), with the current at right angles to [1-10-1]", "r²SCAN": 36.1, "PBEsol": 35.2, "RPBE": 39.8, "r²SCAN with spin–orbit coupling": 37.1}, {"member": "(10-11), with the current along [01-1-1]", "r²SCAN": 32.2, "PBEsol": 31.2, "RPBE": 35.0, "r²SCAN with spin–orbit coupling": 33.0}, {"member": "(10-11), with the current at right angles to [01-1-1]", "r²SCAN": 43.0, "PBEsol": 42.4, "RPBE": 47.1, "r²SCAN with spin–orbit coupling": 44.1}], "agreement": {"margin": 0.4, "all methods": {"on_each_member's_sign": {"agree": 8, "disagree": 0}, "on_each_pair's_order": {"agree": 27, "disagree": 0, "too_close_to_tell": 1}}, "PBEsol against r²SCAN": {"on_each_member's_sign": {"agree": 8, "disagree": 0}, "on_each_pair's_order": {"agree": 27, "disagree": 0, "too_close_to_tell": 1}, "mean_difference": -0.888, "mean_absolute_difference_as_percent_of_the_mean_size": 2.3, "mean_absolute_difference_in_changes_between_members_as_percent_of_their_mean_size": 1.4}, "RPBE against r²SCAN": {"on_each_member's_sign": {"agree": 8, "disagree": 0}, "on_each_pair's_order": {"agree": 27, "disagree": 0, "too_close_to_tell": 1}, "mean_difference": 3.65, "mean_absolute_difference_as_percent_of_the_mean_size": 9.3, "mean_absolute_difference_in_changes_between_members_as_percent_of_their_mean_size": 9.7}, "r²SCAN with spin–orbit coupling against r²SCAN": {"on_each_member's_sign": {"agree": 8, "disagree": 0}, "on_each_pair's_order": {"agree": 27, "disagree": 0, "too_close_to_tell": 1}, "mean_difference": 0.937, "mean_absolute_difference_as_percent_of_the_mean_size": 2.4, "mean_absolute_difference_in_changes_between_members_as_percent_of_their_mean_size": 2.1}}}]}